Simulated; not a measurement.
{"formula": "Bi0.25Eu0.75VO4", "space_group": "I4_1/amd", "property": "random alloy", "of": {"alloy": "Bi1-xEuxVO4", "x": 0.75}, "method": {"name": "r²SCAN on a special quasirandom cell of 96 atoms, at 0 K and without the entropy of mixing; the gap is HSE06's without spin–orbit coupling, from that cell's highest filled level to its lowest empty one", "program": "The DFT code, and icet 4.0 for the arrangement", "known_error": "We have no test on such magnets, and in our tests on 44 magnetic insulators of 3d metals HSE06 missed the measured gap by 0.7 eV on average."}, "notes": ["The gap is that of one small arrangement, whose outermost levels may lie on a few atoms, so it can differ in a larger cell.", "In our tests two codes' mixing energies differed by up to 1.3 meV per atom, which here would be 0.04 eV in the interaction parameter.", "r²SCAN can choose the wrong magnetic order for an end member, or give one to a crystal that really has none.", "Spin–orbit coupling is left out, which may narrow the gap.", "The cell holds only 4 Bi atoms, so it is a rough stand-in for a random alloy.", "The distances are means over each shared site's 8 nearest atoms.", "r²SCAN puts Eu's filled 4f levels too high, which narrows the gap of a compound of divalent Eu or closes it, and its volume can be 5% too small. It also binds trivalent Eu too weakly, by about 0.6 eV for each Eu atom beyond its usual error, in our test against measurement."], "caution": "Some of these results are doubtful; see the notes after them.", "structure": {"origin_choice": 2, "cell": {"a": 7.263, "c": 6.379}, "sites": [[{"Bi": 0.25, "Eu": 0.75}, "4a", 0, 0.75, 0.125], ["V", "4b", 0, 0.25, 0.375], ["O", "16h", 0, 0.0688, 0.204]], "relaxed_in": "r²SCAN", "starting_structure": "one between the relaxed BiVO4 and EuVO4, both begun in the structure of BiVO4, which is a measured one from the Crystallography Open Database"}, "values": {"band_gap_eV": 2.99, "mixing_energy_meV_per_atom": 0.4, "interaction_parameter_eV_per_shared_site": 0.013, "formation_energy_eV_per_atom": -2.764, "net_spin_moment_μB_per_atom": 0.75, "mean_sizes_of_spin_moments_in_atomic_spheres_μB": {"Eu": 5.94}, "density_g_per_cm3": 5.55, "volume_Å3_per_atom": 14.02, "volume_above_vegards_law_percent": 0.0, "mean_nearest_neighbour_distances_Å": {"Bi–O": 2.44, "Eu–O": 2.42}}, "ground_state": {"method": "r²SCAN", "program": "dft", "energy_above_hull_meV_per_atom": 0}, "notes_on_the_results": {"notes": ["Those differ slightly, which adds to the error of any difference between the runs, and can by itself fail a check.", "The cell's spins were started in the ferromagnetic order that was found for EuVO4. No other start was tried, so a lower state may exist, and a real alloy's spins may be disordered. The mixing energy is taken from each end member's own lowest state, which for BiVO4 has no moments.", "The structure is the supercell's average, in BiVO4's symmetry, and the atoms lie up to 0.06 Å from its sites. A learned potential took the relaxation's first steps, and DFT finished it.", "The formation energy is relative to rhombohedral Bi, distorted bcc Eu (antiferromagnetic in r²SCAN), bcc V and O₂ molecules.", "Another structure of this formula, one built by analogy with a form of Gd₃YV₄O₁₆, in space group C222, lies 1 meV per atom above the crystal, which counts as a tie, and has nearly the same volume.", "Its Eu has a moment of about 6 μB, which marks it as trivalent, or nearly so. The real trivalent ion has no moment in its ground state, since its orbital moment, which is left out here, cancels its spin. r²SCAN also puts its one empty majority-spin 4f level at or just above the Fermi level, which closes any real gap or makes it far too narrow."]}, "run_times": {"this_property": ["r²SCAN single point, 3 runs (12 atoms): from 4 s (4×4×4 k-mesh, spin-polarised) to 7 s (32 k-points) on 4 vCPUs, summing to 18 s.", "r²SCAN relaxation (12 atoms, 4×4×4 k-mesh, 7 steps): 8 s on 4 vCPUs (AMD EPYC).", "r²SCAN single point with band energies, 3 runs (12 atoms, 4×4×4 k-mesh): from 6 s (bands at 61 k-points) to 9 s (bands at 32 k-points) on 4 vCPUs, summing to 23 s.", "r²SCAN+SOC single point with band energies, 2 runs (12 atoms, 32 k-points): 28 s (bands at 13 k-points) and 35 s (with a search for the band edges over many further k-points) on 4 vCPUs (Intel Xeon Platinum 8488C).", "The learned potential PET-OMat, first guess at the structure, which DFT may not use (12 atoms): 14 s on 4 vCPUs (AMD EPYC).", "r²SCAN single point, 18 runs (spin-polarised): from 25 s (12 atoms, 4×4×4 k-mesh, light settings) to 5.7 min (24 atoms, 48 k-points, light settings) on 4 vCPUs (Intel Xeon), summing to 27 min.", "r²SCAN single point, 3 runs (spin-polarised): from 28 s to 1.9 min (both of those: 24 atoms, 64 k-points, light settings) on 16 vCPUs, summing to 3.1 min.", "r²SCAN relaxation, 4 runs (spin-polarised): from 38 s (12 atoms, 4×4×4 k-mesh, 7 steps) to 63 s (24 atoms, 54 k-points, 8 steps) on 16 vCPUs, summing to 3.3 min.", "r²SCAN single point, 7 runs (spin-polarised): from 6 s (24 atoms, 32 k-points, light settings) to 7.9 min (96 atoms, 3×3×3 k-mesh) on 16 vCPUs, summing to 9.1 min.", "r²SCAN single point, 8 runs (12 atoms, spin-polarised): from 13 s (4×4×4 k-mesh, light settings) to 56 s (6×6×6 k-mesh) on 4 vCPUs (Intel Xeon), summing to 3.2 min.", "r²SCAN relaxation, 5 runs (spin-polarised): from 12 s (12 atoms, 5×5×5 k-mesh, 7 steps) to 9.5 min (96 atoms, 3×3×3 k-mesh, 5 steps) on 16 vCPUs, summing to 11 min.", "r²SCAN single point with band energies, 6 runs (spin-polarised): from 8 s (12 atoms, 6×6×6 k-mesh, bands at 10 k-points) to 20 min (96 atoms, 3×3×3 k-mesh, bands at 65 k-points) on 16 vCPUs, summing to 47 min.", "The learned potential PET-OMat, relaxations of the shaken end members, with the choice of their supercell (96 atoms): 32 s on 4 vCPUs (Intel Xeon).", "icet and the learned potential PET-OMat, search for a special quasirandom structure, and its relaxation to start DFT from (96 atoms): 25 s on 4 vCPUs (Intel Xeon).", "HSE06 single point with band energies (96 atoms, 8 k-points, bands at 1 k-point, spin-polarised): 12 min on 32 vCPUs (Intel Xeon).", "Together these used 28 vCPU-hours.", "Of these, the runs added for a random alloy's supercell (methods run: r²SCAN, a learned potential, HSE06) used 28 vCPU-hours.", "A calculation may also rest on runs that weren't added for it.", "Its runs, timed or not, include those on its pure end members."]}}